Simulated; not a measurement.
{"formula": "Hf3Au4Al2", "space_group": "C2/m", "property": "Bader charges", "method": {"name": "r²SCAN, with Bader's analysis of the density", "program": "our DFT code", "known_error": "In our tests on over 100 crystals, our DFT code's and VASP's mean charges of an element differed by 0.01 e in the median, and by about 0.3 e at most, in perchlorates, where our DFT code's match a calculation with all the electrons."}, "notes": ["Sites are numbered by element in the order of the structure's list, and are given only where an element's atoms differ by 0.05 e or more.", "A Bader charge is not an oxidation state: in a salt it's usually smaller, and in an alloy it also counts how the atoms share the space.", "Our own script averages the atoms' charges, and gives any maximum of the density on a bond between two like atoms of a non-metal or metalloid to those atoms.", "Electrons between the atoms, as in an electride, count as an atom's unless the density has a maximum there.", "The values leave out spin–orbit coupling."], "structure": {"cell": {"a": 9.979, "b": 4.562, "c": 8.408, "beta": 122.51}, "sites": [["Hf", "2a", 0, 0, 0], ["Hf", "4i", 0.3371, 0, 0.3266], ["Au", "4i", 0.0698, 0, 0.3945], ["Au", "4i", 0.2944, 0, 0.9464], ["Al", "4i", 0.3853, 0, 0.7147]], "relaxed_in": "r²SCAN", "starting_structure": "a calculated one from the Alexandria database"}, "values": {"mean_charges_e": {"Hf": 1.49, "Au": -1.85, "Al": 1.46}, "charges_of_unlike_sites_e": {"Hf1": 1.55, "Hf2": 1.46, "Au1": -2.04, "Au2": -1.65}, "mean_basin_volumes_Å3": {"Hf": 14.5, "Au": 25.2, "Al": 8.6}}, "ground_state": {"method": "r²SCAN", "program": "our DFT code", "energy_above_hull_meV_per_atom": 53, "magnetic_order": "none"}, "run_times": {"this_property": ["Our DFT code, r²SCAN single point with Bader charges (9 atoms, 576 k-points): 20 s on 16 vCPUs (AMD EPYC)."]}}